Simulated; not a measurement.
{"material": "amorphous Ho₀.₈Ta₀.₂O₁.₇ on GaN", "family": "amorphous insulators on GaN and silicon carbide", "design": {"channel": "GaN", "host": "Ho", "guest": "Ta", "share": 0.2, "nitrogen": 0}, "what": "one periodic stack of amorphous Ho₀.₈Ta₀.₂O₁.₇ and GaN(0001), with two interfaces", "formula": "Ga120Ho32Ta8H18N120O77", "method": "Quenched from the melt with the learned potential PET-MAD, and partly relaxed in r²SCAN (our DFT code) with the channel's inner planes held. The barriers use this stack's line-up, HSE06 edges for the channel, and dielectric-dependent PBE0 edges for the vibrating glass. The channel is two mirrored halves, whose backs are capped with hydrogen and face each other across a gap.", "check_against_measurements": {"summary": "Barriers for holes were compared with 18 photoemission values from three groups, mostly of simple oxides on GaN. A change of insulator within one group's values was 0.63 eV off, against 1.03 eV for predicting no change, but among the metal oxides alone it was hardly better than predicting no change. Barriers for electrons failed the same check (1.6 eV off, no better than no change), and oxynitrides, the interface's own dipole and the other properties are unchecked.", "properties": {"barrier for holes": {"bar": "missed, with an error in a change of 0.63 eV, where 0.5 was allowed and predicting no change gives 1.03", "least_change_taken_as_resolved": "0.65 eV"}}, "failed": {"barrier for electrons": "an error in a change of 1.63 eV, against a bar of 0.50 and 1.60 for predicting no change"}}, "caveats": ["The learned potential treated Ho as Y. DFT has Ho with its 4f shell in the core, so the edges leave out any 4f levels.", "The hybrid's gaps of these glasses can miss those of real films by about 2 eV either way. Silica's is 9.9 eV against a measured 8.9 (Afanas'ev and Stesmans, 2000), and MgO's barriers on GaN are 2.3 eV for holes and 0.1 for electrons, against a measured 1.2 and 2.8 (Supardan and colleagues, 2019)."], "caution": "Some of these results are doubtful; see the notes after them.", "quench_ps": 13.8, "barriers_ev": {"electrons": 2.08, "holes": 0.627}, "r2scan_gap_at_one_k_point_ev": 2.37, "largest_force_left_ev_angstrom": 0.07, "structure_from_learned_potential": {"lattice_angstrom": [[9.567, 5.524, 0.0], [-9.567, 5.524, 0.0], [0.0, 0.0, 47.853]], "sites_fractional": [["Ga", 0.0073, 0.5068, 0.5837], ["Ga", 0.1723, 0.838, 0.5866], ["Ga", 0.0109, 0.0085, 0.588], ["Ga", 0.1724, 0.3371, 0.5887], ["Ga", 0.3365, 0.6697, 0.5865], ["Ga", 0.3366, 0.1708, 0.5864], ["Ga", 0.5043, 0.5059, 0.5861], ["Ga", 0.6707, 0.8364, 0.5865], ["Ga", 0.4987, 0.0003, 0.5873], ["Ga", 0.6733, 0.339, 0.5832], ["Ga", 0.8398, 0.6737, 0.587], ["Ga", 0.8369, 0.1696, 0.579], ["N", 0.1732, 0.672, 0.572], ["N", 0.3367, 0.0051, 0.5724], ["N", 0.1713, 0.1731, 0.5729], ["N", 0.3347, 0.5023, 0.573], ["N", 0.5043, 0.837, 0.5732], ["N", 0.5055, 0.3389, 0.5729], ["N", 0.6741, 0.6718, 0.5728], ["N", 0.8394, 0.0031, 0.5733], ["N", 0.6679, 0.1672, 0.5726], ["N", 0.839, 0.5074, 0.572], ["N", 0.0048, 0.839, 0.5738], ["N", 0.005, 0.3364, 0.5727], ["Ga", 0.1687, 0.6685, 0.5317], ["Ga", 0.3334, 0.0006, 0.5322], ["Ga", 0.1672, 0.1676, 0.5325], ["Ga", 0.3332, 0.5002, 0.5324], ["Ga", 0.5002, 0.8336, 0.5324], ["Ga", 0.4995, 0.334, 0.532], ["Ga", 0.6678, 0.6669, 0.5322], ["Ga", 0.8342, 0.9981, 0.5317], ["Ga", 0.6647, 0.1657, 0.5311], ["Ga", 0.8343, 0.502, 0.5315], ["Ga", 0.0009, 0.834, 0.5327], ["Ga", 0.003, 0.3352, 0.5313], ["N", 0.0, 0.5, 0.5187], ["N", 0.1667, 0.8333, 0.5187], ["N", 0.0, 0.0, 0.5187], ["N", 0.1667, 0.3333, 0.5187], ["N", 0.3333, 0.6667, 0.5187], ["N", 0.3333, 0.1667, 0.5187], ["N", 0.5, 0.5, 0.5187], ["N", 0.6667, 0.8333, 0.5187], ["N", 0.5, 0.0, 0.5187], ["N", 0.6667, 0.3333, 0.5187], ["N", 0.8333, 0.6667, 0.5187], ["N", 0.8333, 0.1667, 0.5187], ["Ga", 0.0, 0.5, 0.4778], ["Ga", 0.1667, 0.8333, 0.4778], ["Ga", 0.0, 0.0, 0.4778], ["Ga", 0.1667, 0.3333, 0.4778], ["Ga", 0.3333, 0.6667, 0.4778], ["Ga", 0.3333, 0.1667, 0.4778], ["Ga", 0.5, 0.5, 0.4778], ["Ga", 0.6667, 0.8333, 0.4778], ["Ga", 0.5, 0.0, 0.4778], ["Ga", 0.6667, 0.3333, 0.4778], ["Ga", 0.8333, 0.6667, 0.4778], ["Ga", 0.8333, 0.1667, 0.4778], ["N", 0.1667, 0.6667, 0.4644], ["N", 0.3333, 1.0, 0.4644], ["N", 0.1667, 0.1667, 0.4644], ["N", 0.3333, 0.5, 0.4644], ["N", 0.5, 0.8333, 0.4644], ["N", 0.5, 0.3333, 0.4644], ["N", 0.6667, 0.6667, 0.4644], ["N", 0.8333, 1.0, 0.4644], ["N", 0.6667, 0.1667, 0.4644], ["N", 0.8333, 0.5, 0.4644], ["N", 0.0, 0.8333, 0.4644], ["N", 1.0, 0.3333, 0.4644], ["Ga", 0.1667, 0.6667, 0.4235], ["Ga", 0.3333, 1.0, 0.4235], ["Ga", 0.1667, 0.1667, 0.4235], ["Ga", 0.3333, 0.5, 0.4235], ["Ga", 0.5, 0.8333, 0.4235], ["Ga", 0.5, 0.3333, 0.4235], ["Ga", 0.6667, 0.6667, 0.4235], ["Ga", 0.8333, 1.0, 0.4235], ["Ga", 0.6667, 0.1667, 0.4235], ["Ga", 0.8333, 0.5, 0.4235], ["Ga", 0.0, 0.8333, 0.4235], ["Ga", 1.0, 0.3333, 0.4235], ["N", 0.0, 0.5, 0.4101], ["N", 0.1667, 0.8333, 0.4101], ["N", 0.0, 0.0, 0.4101], ["N", 0.1667, 0.3333, 0.4101], ["N", 0.3333, 0.6667, 0.4101], ["N", 0.3333, 0.1667, 0.4101], ["N", 0.5, 0.5, 0.4101], ["N", 0.6667, 0.8333, 0.4101], ["N", 0.5, 0.0, 0.4101], ["N", 0.6667, 0.3333, 0.4101], ["N", 0.8333, 0.6667, 0.4101], ["N", 0.8333, 0.1667, 0.4101], ["Ga", 0.0, 0.5, 0.3692], ["Ga", 0.1667, 0.8333, 0.3692], ["Ga", 0.0, 0.0, 0.3692], ["Ga", 0.1667, 0.3333, 0.3692], ["Ga", 0.3333, 0.6667, 0.3692], ["Ga", 0.3333, 0.1667, 0.3692], ["Ga", 0.5, 0.5, 0.3692], ["Ga", 0.6667, 0.8333, 0.3692], ["Ga", 0.5, 0.0, 0.3692], ["Ga", 0.6667, 0.3333, 0.3692], ["Ga", 0.8333, 0.6667, 0.3692], ["Ga", 0.8333, 0.1667, 0.3692], ["N", 0.1667, 0.6667, 0.3559], ["N", 0.3333, 1.0, 0.3559], ["N", 0.1667, 0.1667, 0.3559], ["N", 0.3333, 0.5, 0.3559], ["N", 0.5, 0.8333, 0.3559], ["N", 0.5, 0.3333, 0.3559], ["N", 0.6667, 0.6667, 0.3559], ["N", 0.8333, 1.0, 0.3559], ["N", 0.6667, 0.1667, 0.3559], ["N", 0.8333, 0.5, 0.3559], ["N", 0.0, 0.8333, 0.3559], ["N", 1.0, 0.3333, 0.3559], ["H", 0.3333, 1.0, 0.3345], ["H", 0.1667, 0.1667, 0.3345], ["H", 0.3333, 0.5, 0.3345], ["H", 0.5, 0.8333, 0.3345], ["H", 0.6667, 0.6667, 0.3345], ["H", 0.6667, 0.1667, 0.3345], ["H", 0.8333, 0.5, 0.3345], ["H", 0.0, 0.8333, 0.3345], ["H", 1.0, 0.3333, 0.3345], ["Ga", 0.9956, 0.4949, 0.9981], ["Ga", 0.1667, 0.8321, 0.0089], ["Ga", 0.0006, 0.9983, 0.9992], ["Ga", 0.1653, 0.3357, 0.9988], ["Ga", 0.3376, 0.6702, 0.9995], ["Ga", 0.3287, 0.1701, 0.002], ["Ga", 0.4993, 0.4998, 0.9988], ["Ga", 0.6703, 0.832, 0.9983], ["Ga", 0.4977, 0.0021, 0.0039], ["Ga", 0.6579, 0.3277, 0.9998], ["Ga", 0.8356, 0.6643, 0.9982], ["Ga", 0.8285, 0.1643, 0.0002], ["N", 0.1646, 0.6628, 0.0131], ["N", 0.3292, 0.0022, 0.0157], ["N", 0.1616, 0.1675, 0.0137], ["N", 0.3327, 0.5017, 0.0128], ["N", 0.5042, 0.8352, 0.0135], ["N", 0.4975, 0.3344, 0.0142], ["N", 0.6693, 0.6662, 0.0125], ["N", 0.8335, 0.9981, 0.0128], ["N", 0.6653, 0.1672, 0.0148], ["N", 0.8298, 0.4957, 0.0122], ["N", 0.9988, 0.8316, 0.0139], ["N", 0.9977, 0.3322, 0.0132], ["Ga", 0.1663, 0.6632, 0.0549], ["Ga", 0.3344, 0.0022, 0.0563], ["Ga", 0.1654, 0.1671, 0.0542], ["Ga", 0.3334, 0.4995, 0.0537], ["Ga", 0.5013, 0.8329, 0.0542], ["Ga", 0.5007, 0.3345, 0.0545], ["Ga", 0.6668, 0.6666, 0.0534], ["Ga", 0.8329, 0.9996, 0.0537], ["Ga", 0.6679, 0.168, 0.0549], ["Ga", 0.8329, 0.4994, 0.0534], ["Ga", 0.9972, 0.8331, 0.0551], ["Ga", 0.0, 0.3331, 0.0538], ["N", 0.0, 0.5, 0.0676], ["N", 0.1667, 0.8333, 0.0676], ["N", 0.0, 0.0, 0.0676], ["N", 0.1667, 0.3333, 0.0676], ["N", 0.3333, 0.6667, 0.0676], ["N", 0.3333, 0.1667, 0.0676], ["N", 0.5, 0.5, 0.0676], ["N", 0.6667, 0.8333, 0.0676], ["N", 0.5, 0.0, 0.0676], ["N", 0.6667, 0.3333, 0.0676], ["N", 0.8333, 0.6667, 0.0676], ["N", 0.8333, 0.1667, 0.0676], ["Ga", 0.0, 0.5, 0.1085], ["Ga", 0.1667, 0.8333, 0.1085], ["Ga", 0.0, 0.0, 0.1085], ["Ga", 0.1667, 0.3333, 0.1085], ["Ga", 0.3333, 0.6667, 0.1085], ["Ga", 0.3333, 0.1667, 0.1085], ["Ga", 0.5, 0.5, 0.1085], ["Ga", 0.6667, 0.8333, 0.1085], ["Ga", 0.5, 0.0, 0.1085], ["Ga", 0.6667, 0.3333, 0.1085], ["Ga", 0.8333, 0.6667, 0.1085], ["Ga", 0.8333, 0.1667, 0.1085], ["N", 0.1667, 0.6667, 0.1219], ["N", 0.3333, 1.0, 0.1219], ["N", 0.1667, 0.1667, 0.1219], ["N", 0.3333, 0.5, 0.1219], ["N", 0.5, 0.8333, 0.1219], ["N", 0.5, 0.3333, 0.1219], ["N", 0.6667, 0.6667, 0.1219], ["N", 0.8333, 1.0, 0.1219], ["N", 0.6667, 0.1667, 0.1219], ["N", 0.8333, 0.5, 0.1219], ["N", 0.0, 0.8333, 0.1219], ["N", 1.0, 0.3333, 0.1219], ["Ga", 0.1667, 0.6667, 0.1628], ["Ga", 0.3333, 1.0, 0.1628], ["Ga", 0.1667, 0.1667, 0.1628], ["Ga", 0.3333, 0.5, 0.1628], ["Ga", 0.5, 0.8333, 0.1628], ["Ga", 0.5, 0.3333, 0.1628], ["Ga", 0.6667, 0.6667, 0.1628], ["Ga", 0.8333, 1.0, 0.1628], ["Ga", 0.6667, 0.1667, 0.1628], ["Ga", 0.8333, 0.5, 0.1628], ["Ga", 0.0, 0.8333, 0.1628], ["Ga", 1.0, 0.3333, 0.1628], ["N", 0.0, 0.5, 0.1762], ["N", 0.1667, 0.8333, 0.1762], ["N", 0.0, 0.0, 0.1762], ["N", 0.1667, 0.3333, 0.1762], ["N", 0.3333, 0.6667, 0.1762], ["N", 0.3333, 0.1667, 0.1762], ["N", 0.5, 0.5, 0.1762], ["N", 0.6667, 0.8333, 0.1762], ["N", 0.5, 0.0, 0.1762], ["N", 0.6667, 0.3333, 0.1762], ["N", 0.8333, 0.6667, 0.1762], ["N", 0.8333, 0.1667, 0.1762], ["Ga", 0.0, 0.5, 0.2171], ["Ga", 0.1667, 0.8333, 0.2171], ["Ga", 0.0, 0.0, 0.2171], ["Ga", 0.1667, 0.3333, 0.2171], ["Ga", 0.3333, 0.6667, 0.2171], ["Ga", 0.3333, 0.1667, 0.2171], ["Ga", 0.5, 0.5, 0.2171], ["Ga", 0.6667, 0.8333, 0.2171], ["Ga", 0.5, 0.0, 0.2171], ["Ga", 0.6667, 0.3333, 0.2171], ["Ga", 0.8333, 0.6667, 0.2171], ["Ga", 0.8333, 0.1667, 0.2171], ["N", 0.1667, 0.6667, 0.2305], ["N", 0.3333, 1.0, 0.2305], ["N", 0.1667, 0.1667, 0.2305], ["N", 0.3333, 0.5, 0.2305], ["N", 0.5, 0.8333, 0.2305], ["N", 0.5, 0.3333, 0.2305], ["N", 0.6667, 0.6667, 0.2305], ["N", 0.8333, 1.0, 0.2305], ["N", 0.6667, 0.1667, 0.2305], ["N", 0.8333, 0.5, 0.2305], ["N", 0.0, 0.8333, 0.2305], ["N", 1.0, 0.3333, 0.2305], ["H", 0.3333, 1.0, 0.2518], ["H", 0.1667, 0.1667, 0.2518], ["H", 0.3333, 0.5, 0.2518], ["H", 0.5, 0.8333, 0.2518], ["H", 0.6667, 0.6667, 0.2518], ["H", 0.6667, 0.1667, 0.2518], ["H", 0.8333, 0.5, 0.2518], ["H", 0.0, 0.8333, 0.2518], ["H", 1.0, 0.3333, 0.2518], ["O", 0.9049, 0.2384, 0.905], ["Ho", 0.5403, 0.3792, 0.8751], ["Ta", 0.4449, 0.1403, 0.9404], ["O", 0.622, 0.1667, 0.6855], ["Ho", 0.337, 0.375, 0.9297], ["O", 0.8626, 0.6806, 0.9604], ["O", 0.3466, 0.7047, 0.962], ["Ho", 0.3201, 0.5492, 0.7978], ["O", 0.4936, 0.8342, 0.6661], ["O", 0.7069, 0.4575, 0.6714], ["O", 0.4785, 0.8233, 0.7912], ["O", 0.487, 0.0074, 0.6251], ["Ho", 0.9025, 0.6129, 0.8804], ["O", 0.5772, 0.0937, 0.9157], ["Ho", 0.6712, 0.6281, 0.8168], ["O", 0.8643, 0.2232, 0.7249], ["O", 0.8311, 0.0623, 0.6726], ["Ho", 0.7293, 0.2025, 0.8742], ["O", 0.8918, 0.3425, 0.7822], ["O", 0.9405, 0.4576, 0.6706], ["O", 0.6928, 0.0224, 0.8478], ["O", 0.009, 0.9878, 0.9611], ["Ho", 0.951, 0.217, 0.8129], ["Ho", 0.8269, 0.4398, 0.8146], ["O", 0.4625, 0.0067, 0.9667], ["O", 0.6195, 0.2822, 0.7943], ["Ta", 0.323, 0.844, 0.6507], ["Ho", 0.7934, 0.3624, 0.7049], ["O", 0.5112, 0.5441, 0.6231], ["O", 0.987, 0.8829, 0.7593], ["O", 0.5127, 0.1741, 0.8629], ["Ho", 0.682, 0.6602, 0.9354], ["O", 0.4026, 0.7845, 0.9053], ["O", 0.0775, 0.6873, 0.91], ["O", 0.8659, 0.7604, 0.905], ["O", 0.3365, 0.3347, 0.8583], ["Ho", 0.684, 0.177, 0.7653], ["O", 0.5503, 0.7101, 0.8384], ["O", 0.2468, 0.9566, 0.7414], ["O", 0.6804, 0.836, 0.6247], ["O", 0.2095, 0.6942, 0.673], ["Ho", 0.8086, 0.3285, 0.937], ["O", 0.4047, 0.8399, 0.8476], ["O", 0.6163, 0.2836, 0.7351], ["O", 0.7511, 0.0543, 0.7911], ["O", 0.4853, 0.5021, 0.7937], ["O", 0.0406, 0.1324, 0.7441], ["Ho", 0.8331, 0.9488, 0.7627], ["Ho", 0.0415, 0.8437, 0.9325], ["O", 0.0047, 0.5073, 0.6218], ["Ho", 0.1516, 0.4871, 0.6571], ["O", 0.8148, 0.1591, 0.962], ["O", 0.9544, 0.5255, 0.7335], ["Ho", 0.5464, 0.3883, 0.7654], ["Ho", 0.5464, 0.4926, 0.6921], ["O", 0.4621, 0.2798, 0.9156], ["O", 0.207, 0.7796, 0.7964], ["O", 0.2134, 0.0959, 0.7941], ["Ta", 0.1729, 0.0655, 0.7571], ["Ho", 0.4031, 0.6404, 0.874], ["O", 0.9961, 0.4876, 0.9596], ["Ho", 0.2007, 0.1955, 0.6542], ["Ho", 0.4233, 0.1201, 0.7138], ["O", 0.3376, 0.2291, 0.7431], ["Ho", 0.057, 0.4062, 0.7507], ["O", 0.3822, 0.5365, 0.6721], ["Ho", 0.3335, 0.8184, 0.7581], ["Ho", 0.5157, 0.1949, 0.6492], ["O", 0.7053, 0.3439, 0.622], ["Ho", 0.989, 0.1519, 0.9395], ["Ta", 0.5113, 0.6804, 0.6476], ["O", 0.2099, 0.9117, 0.8528], ["O", 0.1621, 0.3361, 0.9603], ["Ta", 0.2065, 0.7492, 0.8336], ["O", 0.1656, 0.3393, 0.6268], ["O", 0.2331, 0.5821, 0.8385], ["O", 0.7838, 0.5732, 0.7858], ["O", 0.6689, 0.8269, 0.9589], ["O", 0.3465, 0.1912, 0.6241], ["O", 0.3443, 0.6787, 0.6255], ["Ho", 0.0988, 0.2976, 0.8762], ["O", 0.7215, 0.5176, 0.8475], ["O", 0.1379, 0.3534, 0.7891], ["Ta", 0.8464, 0.5, 0.6422], ["O", 0.1435, 0.1928, 0.9082], ["O", 0.0543, 0.1464, 0.8423], ["O", 0.6276, 0.2926, 0.9617], ["O", 0.3488, 0.9926, 0.6736], ["O", 0.7542, 0.8423, 0.8046], ["O", 0.5192, 0.9888, 0.7359], ["Ta", 0.6167, 0.8875, 0.8197], ["Ho", 0.8791, 0.6584, 0.747], ["O", 0.1919, 0.832, 0.624], ["O", 0.5249, 0.5577, 0.9008], ["O", 0.2596, 0.5988, 0.7568], ["O", 0.0987, 0.298, 0.688], ["O", 0.407, 0.2673, 0.6811], ["O", 0.8974, 0.3227, 0.8442], ["O", 0.2359, 0.4821, 0.9024], ["O", 0.5037, 0.5048, 0.9609], ["O", 0.3309, 0.1815, 0.9638], ["O", 0.0416, 0.0257, 0.6861], ["Ho", 0.3907, 0.966, 0.8821], ["O", 0.6607, 0.7054, 0.6723], ["Ho", 0.6304, 0.9814, 0.6968], ["Ho", 0.1844, 0.5986, 0.9316], ["Ho", 0.8586, 0.8877, 0.654], ["O", 0.8587, 0.6675, 0.6272], ["O", 0.2872, 0.9852, 0.9223], ["O", 0.7622, 0.4049, 0.8972], ["Ta", 0.9601, 0.1245, 0.7034], ["Ho", 0.2361, 0.1275, 0.8393], ["O", 0.7826, 0.9433, 0.7208], ["Ho", 0.5285, 0.8913, 0.941], ["O", 0.0236, 0.0217, 0.626], ["O", 0.663, 0.5572, 0.7314], ["O", 0.0105, 0.6313, 0.8402]]}, "structure_after_r2scan": {"lattice_angstrom": [[9.567, 5.524, 0.0], [-9.567, 5.524, 0.0], [0.0, 0.0, 47.853]], "sites_fractional": [["Ga", 0.0058, 0.5037, 0.5844], ["Ga", 0.1714, 0.8356, 0.5867], ["Ga", 0.0088, 0.0053, 0.5882], ["Ga", 0.1718, 0.3343, 0.5885], ["Ga", 0.3354, 0.667, 0.5865], ["Ga", 0.3359, 0.168, 0.5868], ["Ga", 0.5034, 0.5035, 0.5862], ["Ga", 0.669, 0.8337, 0.5867], ["Ga", 0.4974, 0.9975, 0.5878], ["Ga", 0.6718, 0.3358, 0.584], ["Ga", 0.8386, 0.6698, 0.5878], ["Ga", 0.8362, 0.1677, 0.5797], ["N", 0.1714, 0.669, 0.5723], ["N", 0.3359, 0.0026, 0.5725], ["N", 0.1704, 0.1699, 0.573], ["N", 0.3345, 0.5004, 0.573], ["N", 0.503, 0.8347, 0.5733], ["N", 0.5047, 0.3366, 0.5731], ["N", 0.6737, 0.6696, 0.573], ["N", 0.8378, 0.0008, 0.5734], ["N", 0.6668, 0.1648, 0.5728], ["N", 0.8376, 0.504, 0.5723], ["N", 0.0034, 0.8358, 0.574], ["N", 0.0042, 0.3343, 0.5727], ["Ga", 0.1683, 0.6681, 0.532], ["Ga", 0.3334, 0.0004, 0.5324], ["Ga", 0.1672, 0.1673, 0.5327], ["Ga", 0.3332, 0.5, 0.5325], ["Ga", 0.5001, 0.8335, 0.5326], ["Ga", 0.4995, 0.3337, 0.5323], ["Ga", 0.6679, 0.6667, 0.5325], ["Ga", 0.8341, 0.998, 0.5319], ["Ga", 0.6645, 0.1655, 0.5314], ["Ga", 0.834, 0.5018, 0.5318], ["Ga", 0.0005, 0.8335, 0.533], ["Ga", 0.0028, 0.335, 0.5315], ["N", 0.0, 0.5, 0.5187], ["N", 0.1667, 0.8333, 0.5187], ["N", 0.0, 0.0, 0.5187], ["N", 0.1667, 0.3333, 0.5187], ["N", 0.3333, 0.6667, 0.5187], ["N", 0.3333, 0.1667, 0.5187], ["N", 0.5, 0.5, 0.5187], ["N", 0.6667, 0.8333, 0.5187], ["N", 0.5, 0.0, 0.5187], ["N", 0.6667, 0.3333, 0.5187], ["N", 0.8333, 0.6667, 0.5187], ["N", 0.8333, 0.1667, 0.5187], ["Ga", 0.0, 0.5, 0.4778], ["Ga", 0.1667, 0.8333, 0.4778], ["Ga", 0.0, 0.0, 0.4778], ["Ga", 0.1667, 0.3333, 0.4778], ["Ga", 0.3333, 0.6667, 0.4778], ["Ga", 0.3333, 0.1667, 0.4778], ["Ga", 0.5, 0.5, 0.4778], ["Ga", 0.6667, 0.8333, 0.4778], ["Ga", 0.5, 0.0, 0.4778], ["Ga", 0.6667, 0.3333, 0.4778], ["Ga", 0.8333, 0.6667, 0.4778], ["Ga", 0.8333, 0.1667, 0.4778], ["N", 0.1667, 0.6667, 0.4644], ["N", 0.3333, 1.0, 0.4644], ["N", 0.1667, 0.1667, 0.4644], ["N", 0.3333, 0.5, 0.4644], ["N", 0.5, 0.8333, 0.4644], ["N", 0.5, 0.3333, 0.4644], ["N", 0.6667, 0.6667, 0.4644], ["N", 0.8333, 1.0, 0.4644], ["N", 0.6667, 0.1667, 0.4644], ["N", 0.8333, 0.5, 0.4644], ["N", 0.0, 0.8333, 0.4644], ["N", 1.0, 0.3333, 0.4644], ["Ga", 0.1667, 0.6667, 0.4235], ["Ga", 0.3333, 1.0, 0.4235], ["Ga", 0.1667, 0.1667, 0.4235], ["Ga", 0.3333, 0.5, 0.4235], ["Ga", 0.5, 0.8333, 0.4235], ["Ga", 0.5, 0.3333, 0.4235], ["Ga", 0.6667, 0.6667, 0.4235], ["Ga", 0.8333, 1.0, 0.4235], ["Ga", 0.6667, 0.1667, 0.4235], ["Ga", 0.8333, 0.5, 0.4235], ["Ga", 0.0, 0.8333, 0.4235], ["Ga", 1.0, 0.3333, 0.4235], ["N", 0.0, 0.5, 0.4101], ["N", 0.1667, 0.8333, 0.4101], ["N", 0.0, 0.0, 0.4101], ["N", 0.1667, 0.3333, 0.4101], ["N", 0.3333, 0.6667, 0.4101], ["N", 0.3333, 0.1667, 0.4101], ["N", 0.5, 0.5, 0.4101], ["N", 0.6667, 0.8333, 0.4101], ["N", 0.5, 0.0, 0.4101], ["N", 0.6667, 0.3333, 0.4101], ["N", 0.8333, 0.6667, 0.4101], ["N", 0.8333, 0.1667, 0.4101], ["Ga", 0.0, 0.5, 0.3692], ["Ga", 0.1667, 0.8333, 0.3692], ["Ga", 0.0, 0.0, 0.3692], ["Ga", 0.1667, 0.3333, 0.3692], ["Ga", 0.3333, 0.6667, 0.3692], ["Ga", 0.3333, 0.1667, 0.3692], ["Ga", 0.5, 0.5, 0.3692], ["Ga", 0.6667, 0.8333, 0.3692], ["Ga", 0.5, 0.0, 0.3692], ["Ga", 0.6667, 0.3333, 0.3692], ["Ga", 0.8333, 0.6667, 0.3692], ["Ga", 0.8333, 0.1667, 0.3692], ["N", 0.1667, 0.6667, 0.3559], ["N", 0.3333, 1.0, 0.3559], ["N", 0.1667, 0.1667, 0.3559], ["N", 0.3333, 0.5, 0.3559], ["N", 0.5, 0.8333, 0.3559], ["N", 0.5, 0.3333, 0.3559], ["N", 0.6667, 0.6667, 0.3559], ["N", 0.8333, 1.0, 0.3559], ["N", 0.6667, 0.1667, 0.3559], ["N", 0.8333, 0.5, 0.3559], ["N", 0.0, 0.8333, 0.3559], ["N", 1.0, 0.3333, 0.3559], ["H", 0.3333, 1.0, 0.3345], ["H", 0.1667, 0.1667, 0.3345], ["H", 0.3333, 0.5, 0.3345], ["H", 0.5, 0.8333, 0.3345], ["H", 0.6667, 0.6667, 0.3345], ["H", 0.6667, 0.1667, 0.3345], ["H", 0.8333, 0.5, 0.3345], ["H", 0.0, 0.8333, 0.3345], ["H", 1.0, 0.3333, 0.3345], ["Ga", 0.9947, 0.4963, 0.9978], ["Ga", 0.1659, 0.8337, 0.0083], ["Ga", 0.9986, 0.9993, 0.9988], ["Ga", 0.1631, 0.3356, 0.9988], ["Ga", 0.334, 0.6706, 0.9994], ["Ga", 0.327, 0.1711, 0.0026], ["Ga", 0.4963, 0.5001, 0.9984], ["Ga", 0.6674, 0.8334, 0.9978], ["Ga", 0.4957, 0.0032, 0.0037], ["Ga", 0.6554, 0.3281, 0.9992], ["Ga", 0.8318, 0.6643, 0.9978], ["Ga", 0.8271, 0.1666, 0.0001], ["N", 0.1625, 0.6638, 0.0132], ["N", 0.328, 0.0034, 0.0159], ["N", 0.1591, 0.1675, 0.0139], ["N", 0.3306, 0.5023, 0.0126], ["N", 0.5018, 0.8359, 0.0133], ["N", 0.4966, 0.3362, 0.0141], ["N", 0.6665, 0.6673, 0.0121], ["N", 0.8314, 0.9992, 0.0125], ["N", 0.6635, 0.1685, 0.0146], ["N", 0.8279, 0.4963, 0.0118], ["N", 0.9968, 0.8319, 0.0133], ["N", 0.9966, 0.3339, 0.0132], ["Ga", 0.1659, 0.6634, 0.0547], ["Ga", 0.3341, 0.0021, 0.0562], ["Ga", 0.1648, 0.1671, 0.0542], ["Ga", 0.3331, 0.4996, 0.0535], ["Ga", 0.5012, 0.833, 0.054], ["Ga", 0.5008, 0.3349, 0.0543], ["Ga", 0.6664, 0.6667, 0.0531], ["Ga", 0.8325, 0.9997, 0.0534], ["Ga", 0.6677, 0.1682, 0.0547], ["Ga", 0.8325, 0.4993, 0.0531], ["Ga", 0.9969, 0.8332, 0.0547], ["Ga", 0.9999, 0.3334, 0.0536], ["N", 0.0, 0.5, 0.0676], ["N", 0.1667, 0.8333, 0.0676], ["N", 0.0, 0.0, 0.0676], ["N", 0.1667, 0.3333, 0.0676], ["N", 0.3333, 0.6667, 0.0676], ["N", 0.3333, 0.1667, 0.0676], ["N", 0.5, 0.5, 0.0676], ["N", 0.6667, 0.8333, 0.0676], ["N", 0.5, 0.0, 0.0676], ["N", 0.6667, 0.3333, 0.0676], ["N", 0.8333, 0.6667, 0.0676], ["N", 0.8333, 0.1667, 0.0676], ["Ga", 0.0, 0.5, 0.1085], ["Ga", 0.1667, 0.8333, 0.1085], ["Ga", 0.0, 0.0, 0.1085], ["Ga", 0.1667, 0.3333, 0.1085], ["Ga", 0.3333, 0.6667, 0.1085], ["Ga", 0.3333, 0.1667, 0.1085], ["Ga", 0.5, 0.5, 0.1085], ["Ga", 0.6667, 0.8333, 0.1085], ["Ga", 0.5, 0.0, 0.1085], ["Ga", 0.6667, 0.3333, 0.1085], ["Ga", 0.8333, 0.6667, 0.1085], ["Ga", 0.8333, 0.1667, 0.1085], ["N", 0.1667, 0.6667, 0.1219], ["N", 0.3333, 1.0, 0.1219], ["N", 0.1667, 0.1667, 0.1219], ["N", 0.3333, 0.5, 0.1219], ["N", 0.5, 0.8333, 0.1219], ["N", 0.5, 0.3333, 0.1219], ["N", 0.6667, 0.6667, 0.1219], ["N", 0.8333, 1.0, 0.1219], ["N", 0.6667, 0.1667, 0.1219], ["N", 0.8333, 0.5, 0.1219], ["N", 0.0, 0.8333, 0.1219], ["N", 1.0, 0.3333, 0.1219], ["Ga", 0.1667, 0.6667, 0.1628], ["Ga", 0.3333, 1.0, 0.1628], ["Ga", 0.1667, 0.1667, 0.1628], ["Ga", 0.3333, 0.5, 0.1628], ["Ga", 0.5, 0.8333, 0.1628], ["Ga", 0.5, 0.3333, 0.1628], ["Ga", 0.6667, 0.6667, 0.1628], ["Ga", 0.8333, 1.0, 0.1628], ["Ga", 0.6667, 0.1667, 0.1628], ["Ga", 0.8333, 0.5, 0.1628], ["Ga", 0.0, 0.8333, 0.1628], ["Ga", 1.0, 0.3333, 0.1628], ["N", 0.0, 0.5, 0.1762], ["N", 0.1667, 0.8333, 0.1762], ["N", 0.0, 0.0, 0.1762], ["N", 0.1667, 0.3333, 0.1762], ["N", 0.3333, 0.6667, 0.1762], ["N", 0.3333, 0.1667, 0.1762], ["N", 0.5, 0.5, 0.1762], ["N", 0.6667, 0.8333, 0.1762], ["N", 0.5, 0.0, 0.1762], ["N", 0.6667, 0.3333, 0.1762], ["N", 0.8333, 0.6667, 0.1762], ["N", 0.8333, 0.1667, 0.1762], ["Ga", 0.0, 0.5, 0.2171], ["Ga", 0.1667, 0.8333, 0.2171], ["Ga", 0.0, 0.0, 0.2171], ["Ga", 0.1667, 0.3333, 0.2171], ["Ga", 0.3333, 0.6667, 0.2171], ["Ga", 0.3333, 0.1667, 0.2171], ["Ga", 0.5, 0.5, 0.2171], ["Ga", 0.6667, 0.8333, 0.2171], ["Ga", 0.5, 0.0, 0.2171], ["Ga", 0.6667, 0.3333, 0.2171], ["Ga", 0.8333, 0.6667, 0.2171], ["Ga", 0.8333, 0.1667, 0.2171], ["N", 0.1667, 0.6667, 0.2305], ["N", 0.3333, 1.0, 0.2305], ["N", 0.1667, 0.1667, 0.2305], ["N", 0.3333, 0.5, 0.2305], ["N", 0.5, 0.8333, 0.2305], ["N", 0.5, 0.3333, 0.2305], ["N", 0.6667, 0.6667, 0.2305], ["N", 0.8333, 1.0, 0.2305], ["N", 0.6667, 0.1667, 0.2305], ["N", 0.8333, 0.5, 0.2305], ["N", 0.0, 0.8333, 0.2305], ["N", 1.0, 0.3333, 0.2305], ["H", 0.3333, 1.0, 0.2518], ["H", 0.1667, 0.1667, 0.2518], ["H", 0.3333, 0.5, 0.2518], ["H", 0.5, 0.8333, 0.2518], ["H", 0.6667, 0.6667, 0.2518], ["H", 0.6667, 0.1667, 0.2518], ["H", 0.8333, 0.5, 0.2518], ["H", 0.0, 0.8333, 0.2518], ["H", 1.0, 0.3333, 0.2518], ["O", 0.8921, 0.2383, 0.9055], ["Ho", 0.5189, 0.3701, 0.8746], ["Ta", 0.436, 0.14, 0.9406], ["O", 0.6182, 0.1615, 0.6873], ["Ho", 0.3267, 0.3786, 0.929], ["O", 0.849, 0.6785, 0.9597], ["O", 0.336, 0.7061, 0.9622], ["Ho", 0.2915, 0.5259, 0.8013], ["O", 0.4878, 0.8252, 0.6665], ["O", 0.7007, 0.4487, 0.6724], ["O", 0.4932, 0.9215, 0.793], ["O", 0.4843, 0.0015, 0.6256], ["Ho", 0.876, 0.6059, 0.8803], ["O", 0.5597, 0.0858, 0.9156], ["Ho", 0.6357, 0.6154, 0.816], ["O", 0.8891, 0.2432, 0.7237], ["O", 0.8201, 0.0538, 0.6729], ["Ho", 0.7072, 0.1938, 0.8758], ["O", 0.8642, 0.3367, 0.784], ["O", 0.9319, 0.444, 0.6717], ["O", 0.6835, 0.0143, 0.8475], ["O", 0.0009, 0.9876, 0.9605], ["Ho", 0.9336, 0.2231, 0.8153], ["Ho", 0.7949, 0.4305, 0.8159], ["O", 0.4585, 0.0078, 0.9669], ["O", 0.5921, 0.2706, 0.7968], ["Ta", 0.3185, 0.8351, 0.6509], ["Ho", 0.7837, 0.3566, 0.7069], ["O", 0.5085, 0.5373, 0.6233], ["O", 0.9776, 0.8721, 0.7593], ["O", 0.4981, 0.1659, 0.8643], ["Ho", 0.6674, 0.6589, 0.9349], ["O", 0.383, 0.7796, 0.9066], ["O", 0.0583, 0.6827, 0.9087], ["O", 0.8488, 0.7586, 0.9048], ["O", 0.3252, 0.3318, 0.8558], ["Ho", 0.6469, 0.1513, 0.7704], ["O", 0.5093, 0.7076, 0.832], ["O", 0.2404, 0.9462, 0.7424], ["O", 0.6755, 0.8303, 0.6249], ["O", 0.2018, 0.6834, 0.6723], ["Ho", 0.8074, 0.335, 0.937], ["O", 0.3656, 0.8211, 0.853], ["O", 0.6091, 0.2667, 0.738], ["O", 0.7657, 0.0601, 0.7915], ["O", 0.4567, 0.4843, 0.7928], ["O", 0.042, 0.122, 0.7419], ["Ho", 0.8405, 0.957, 0.7624], ["Ho", 0.0225, 0.8366, 0.932], ["O", 0.9985, 0.496, 0.6224], ["Ho", 0.144, 0.476, 0.6568], ["O", 0.8148, 0.1681, 0.9621], ["O", 0.9363, 0.5255, 0.7357], ["Ho", 0.5312, 0.3773, 0.7655], ["Ho", 0.5367, 0.4813, 0.6913], ["O", 0.4431, 0.2742, 0.9153], ["O", 0.1984, 0.7708, 0.7992], ["O", 0.1909, 0.0868, 0.795], ["Ta", 0.1649, 0.0554, 0.7574], ["Ho", 0.3858, 0.6428, 0.8735], ["O", 0.9943, 0.4939, 0.9593], ["Ho", 0.1941, 0.1865, 0.6537], ["Ho", 0.4184, 0.1102, 0.7146], ["O", 0.3329, 0.2163, 0.7438], ["Ho", 0.0351, 0.4131, 0.7539], ["O", 0.3764, 0.5288, 0.6719], ["Ho", 0.3249, 0.8202, 0.7608], ["Ho", 0.5108, 0.1855, 0.6504], ["O", 0.6993, 0.3344, 0.6228], ["Ho", 0.9828, 0.1534, 0.9397], ["Ta", 0.5073, 0.6731, 0.6478], ["O", 0.185, 0.9086, 0.8538], ["O", 0.1551, 0.3319, 0.9604], ["Ta", 0.179, 0.7391, 0.8363], ["O", 0.1645, 0.3332, 0.6264], ["O", 0.2036, 0.5652, 0.8415], ["O", 0.7514, 0.5594, 0.7864], ["O", 0.6587, 0.8264, 0.9584], ["O", 0.3447, 0.1833, 0.6245], ["O", 0.3421, 0.6737, 0.6254], ["Ho", 0.079, 0.3034, 0.8773], ["O", 0.6954, 0.5159, 0.8479], ["O", 0.1121, 0.3423, 0.7901], ["Ta", 0.8406, 0.4893, 0.6433], ["O", 0.1345, 0.2014, 0.9078], ["O", 0.0337, 0.1492, 0.8444], ["O", 0.6227, 0.2933, 0.961], ["O", 0.3487, 0.9835, 0.6745], ["O", 0.7212, 0.8214, 0.7988], ["O", 0.5055, 0.9762, 0.7355], ["Ta", 0.6145, 0.8985, 0.8168], ["Ho", 0.8528, 0.649, 0.7484], ["O", 0.1898, 0.8281, 0.6241], ["O", 0.5099, 0.5555, 0.9002], ["O", 0.2508, 0.5999, 0.7622], ["O", 0.0971, 0.2879, 0.684], ["O", 0.4015, 0.2561, 0.6814], ["O", 0.8671, 0.3196, 0.8458], ["O", 0.2252, 0.4854, 0.9025], ["O", 0.4943, 0.5039, 0.9605], ["O", 0.3263, 0.1816, 0.9648], ["O", 0.0321, 0.0184, 0.6851], ["Ho", 0.3635, 0.9615, 0.8836], ["O", 0.6564, 0.6985, 0.6726], ["Ho", 0.6193, 0.9725, 0.6974], ["Ho", 0.1793, 0.609, 0.9302], ["Ho", 0.8522, 0.8853, 0.6546], ["O", 0.8532, 0.6562, 0.6275], ["O", 0.2713, 0.9797, 0.9246], ["O", 0.7452, 0.399, 0.8976], ["Ta", 0.9571, 0.1256, 0.7023], ["Ho", 0.2075, 0.1214, 0.8396], ["O", 0.7759, 0.9517, 0.7221], ["Ho", 0.5154, 0.8886, 0.9409], ["O", 0.016, 0.0163, 0.6261], ["O", 0.6437, 0.537, 0.731], ["O", 0.9819, 0.6227, 0.8407]]}, "definitions": "The barrier for holes is the channel's valence edge less the insulator's, and that for electrons is the insulator's conduction edge less the channel's. By our own rule, the glass's valence edge passes over one filled level for every 20 anions, which in oxides usually puts it 0.2 to 0.7 eV under the highest, and with nitrogen can put it further. Its conduction edge passes over up to as many empty levels that are spread over fewer than ten atoms.", "notes_on_the_results": {"known_limit": "Against 12 measured cases on GaN and SiC, ten of this method's conduction edges were within about 0.8 eV, as often high as low. MgO's was about 3 eV too low, and that of an oxide of Al and Ti 1.5 eV too high. So a change in the barrier for electrons between insulators was no better than predicting none. Where our DFT code holds a lanthanide's 4f shell in the core, it uses pslibrary's PAW files with an added f projector. That projector was set by agreement with VASP, so a repeat in VASP isn't wholly independent. "}, "run_times": ["r²SCAN and HSE06 on the channel's crystal in our DFT code (4 atoms): 11 s on 16 vCPUs (Intel Xeon).", "melt, quench and vibrations of the glass with PET-MAD, 6 runs (97 atoms): 1,754 to 2,064 s each on 4 vCPUs (AMD EPYC).", "r²SCAN relaxation of the glass in our DFT code, 6 runs (97 atoms): 87 to 272 s each on 16 vCPUs (AMD EPYC).", "levels of the glass in our DFT code, once with HSE06 and twice with dielectric-dependent PBE0, 6 runs (97 atoms): 202 to 281 s each on 16 vCPUs (AMD EPYC).", "melt and quench of the insulator on the channel with PET-MAD, 10 runs (285 atoms): 1,147 to 1,678 s each on 16 vCPUs (AMD EPYC).", "r²SCAN relaxation of the stack in our DFT code, 10 runs (375 atoms): 529 to 1,719 s each on 16 vCPUs (AMD EPYC, Intel Xeon)."]}